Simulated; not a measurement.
{"formula": "PrVO3", "space_group": "P2_1/c", "property": "altermagnetism and spin splitting", "method": {"name": "r²SCAN+U (U = 1 eV on V)", "program": "our DFT code", "known_error": "Its classing of a given order agreed with a second analysis for all 137 antiferromagnets in our tests, so it is as sure as the calculated order and structure."}, "notes": ["These values belong to the calculated collinear order, which may well not be the real one, and another order would have others.", "The class leaves out the moments of the 4f electrons that are held in the core, and so holds only while those have no order of their own.", "The remaining notes are on the crystal's structure and ground state.", "Pr is calculated as trivalent, with its 4f electrons held in the core, so their moment and levels are left out. Its PAW file is pslibrary's, regenerated with an added f projector that was set by agreement with VASP.", "Pr's filled 4f level can really lie above the anions' bands, and narrow the gap greatly.", "In our tests on oxides, the gap in r²SCAN with a U missed measured ones by 0.5 eV on average, and was about as often too wide as too narrow.", "r²SCAN+U can choose the wrong magnetic order, or give one to a crystal that really has none.", "With a U, an order of the d orbitals can distort a crystal far more than it really does."], "values": {"is_altermagnet_without_4f_moments": false, "largest_spin_moment_within_a_sphere_without_4f_moments_μB": 1.49, "best_other_order_less_best_altermagnet_meV_per_magnetic_atom": -1.0}, "structure": {"cell": {"a": 5.49, "b": 5.575, "c": 9.539, "beta": 124.44}, "sites": [["Pr", "4e", 0.238, 0.0445, 0.7487], ["V", "2a", 0, 0, 0], ["V", "2d", 0.5, 0, 0.5], ["O", "4e", 0.1603, 0.2155, 0.455], ["O", "4e", 0.2483, 0.7122, 0.4587], ["O", "4e", 0.336, 0.0194, 0.2543]], "relaxed_in": "r²SCAN+U (U = 1 eV on V)", "starting_structure": "a calculated one from the Materials Project"}, "ground_state": {"method": "r²SCAN+U", "program": "our DFT code", "energy_above_hull_meV_per_atom": 0, "magnetic_order_without_4f_moments": "antiferromagnetic"}, "notes_on_the_results": {"notes": ["In the calculated order, spins are opposed in half of the V1–V2 pairs at 3.91 Å and in half at 3.93 Å. An element's sites are numbered as they come in the structure. The real crystal's pattern can be another.", "It isn't an altermagnet, since a translation takes one spin's atoms to the other's, which makes the two spins' bands the same at every k-point. Of the orders that were searched, the best altermagnet lies 1 meV per V higher.", "The remaining notes are on the crystal's structure and ground state.", "The crystal's relaxation began in space group Pnma with 20 atoms in the primitive cell, and didn't keep that symmetry."]}}